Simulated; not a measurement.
{"formula": "Ti3VIn2C2", "space_group": "P3m1", "property": "relaxed structure and formation energy", "method": {"name": "r²SCAN", "program": "dft", "known_error": "On magnetic metals in our tests, it missed measured formation enthalpies by 0.08 eV per atom and volumes by 2% on average. Its competing phases and elements may have used any of our builds. Put on one zero, their energies agreed within 0.13 meV per atom in nine of ten, but about one magnetic run in fifty ended in another state."}, "notes": ["A learned potential took the relaxation's first steps, and DFT finished it. No distortion of lower symmetry was looked for, except any that an order of spins or orbitals brings, so the crystal may be unstable against one.", "The hull is built from a list of measured and predicted phases of these elements, in the same method. Most of those were relaxed by a learned potential and then loosely by DFT, which in a few left the potential's cell as it was.", "In our tests the cohesive energies of 22 transition metals missed by 0.4 eV per atom on average, and a compound carries its elements' errors in proportion.", "The states at the Fermi level are averaged over about 0.1 eV.", "A label such as Ti1 counts that element's sites, in the structure's order.", "The formation energy is relative to ω-Ti (lower in r²SCAN than its usual form), bcc V, tetragonal In and graphite.", "Our list of phases has no other structure of this formula, so none was compared.", "r²SCAN can give a metal moments that are too large, or that the real one lacks, and can choose the wrong order."], "structure": {"cell": {"a": 3.107, "c": 13.953}, "sites": [["Ti", "1a", 0, 0, 0], ["Ti", "1a", 0, 0, 0.3481], ["Ti", "1b", "1/3", "2/3", 0.5082], ["V", "1b", "1/3", "2/3", 0.8485], ["In", "1a", 0, 0, 0.682], ["In", "1b", "1/3", "2/3", 0.1742], ["C", "1c", "2/3", "1/3", 0.4279], ["C", "1c", "2/3", "1/3", 0.9207]], "relaxed_in": "r²SCAN", "before_relaxation": {"source": "a calculated one from the Open Quantum Materials Database", "space_group": "P3m1", "cell": {"a": 3.121, "c": 13.982}, "sites": [["Ti", "1a", 0, 0, 0], ["Ti", "1a", 0, 0, 0.3474], ["Ti", "1b", "1/3", "2/3", 0.5077], ["V", "1b", "1/3", "2/3", 0.8495], ["In", "1a", 0, 0, 0.6825], ["In", "1b", "1/3", "2/3", 0.1737], ["C", "1c", "2/3", "1/3", 0.4272], ["C", "1c", "2/3", "1/3", 0.9205]]}}, "values": {"formation_energy_eV_per_atom": -0.703, "energy_above_hull_meV_per_atom": 2, "cohesive_energy_eV_per_atom": 5.55, "band_gap_eV": 0.0, "states_at_fermi_level_per_eV_per_atom": 0.31, "unenhanced_sommerfeld_coefficient_mJ_per_K2_per_mol_of_atoms": 0.73, "density_g_per_cm3": 6.38, "volume_Å3_per_atom": 14.58, "magnetic_order": "antiferromagnetic", "kind_of_order_is_decided_in_this_method": true, "net_moment_μB_per_formula_unit": 0.0, "dimensions_of_bonding": 3, "is_polar": true, "nearest_neighbours_Å": {"V–C": 2.06, "Ti–C": 2.11, "V–In": 2.93, "Ti–In": 3.02}, "neighbours": {"Ti1": "3 C at 2.11 Å, 3 V at 2.77 Å, 3 In at 3.02 Å and 6 Ti at 3.11 Å", "Ti2 and Ti3": "3 C at 2.11 to 2.12 Å, 9 Ti at 2.87 to 3.11 Å and 3 In at 3.02 Å", "V": "3 C at 2.06 Å, 3 Ti at 2.77 Å, 3 In at 2.93 Å and 6 V at 3.11 Å", "In1": "3 V at 2.93 Å, 3 Ti at 3.02 Å and 6 In at 3.11 Å [anticuboctahedron]", "In2": "6 Ti at 3.02 Å and 6 In at 3.11 Å [anticuboctahedron]", "C1": "6 Ti (3 at 2.11 and 3 at 2.12 Å) [CTi₆ octahedron, angles 85 to 95°]", "C2": "3 V at 2.06 Å and 3 Ti at 2.11 Å [CV₃Ti₃ octahedron, angles 83 to 98°]"}, "lowest_mixture_of_other_formulas": [{"formula": "Ti2InC", "space_group": "P6_3/mmc", "share_of_atoms": 0.75, "formation_energy_eV_per_atom": -0.794, "structure_is_from": "the Materials Project"}, {"formula": "V2InC", "space_group": "P6_3/mmc", "share_of_atoms": 0.25, "formation_energy_eV_per_atom": -0.438, "structure_is_from": "the Materials Project"}], "energy_above_that_mixture_meV_per_atom": 2}, "notes_on_the_results": {"notes": ["Through its 3 C, Ti1 shares edges with 3 V, and corners with 6 Ti (Ti–C–Ti 95°) and 3 V. Through their 3 C, Ti2 and Ti3 each share edges with 3 Ti, and corners with 9 Ti (Ti–C–Ti 95 to 180°). Through its 3 C, V shares edges with 3 Ti, and corners with 3 Ti and 6 V (V–C–V 98°). That count leaves out In."]}, "run_times": {"relaxation_and_ground_state": ["The learned potential PET-OMat, first guess at the structure, which DFT may not use (8 atoms): 11 s on 4 vCPUs (AMD EPYC).", "r²SCAN single point, 6 runs (8 atoms): from 8 s (441 k-points, light settings) to 33 s (768 k-points, spin-polarised, light settings) on 4 vCPUs (AMD EPYC), summing to 1.8 min.", "r²SCAN single point, 7 runs (spin-polarised): from 14 s (8 atoms, 1,024 k-points) to 2.6 min (32 atoms, 256 k-points) on 16 vCPUs (AMD EPYC), summing to 5.8 min.", "r²SCAN relaxation, 2 runs (spin-polarised, 5 steps): 14 s (8 atoms, 432 k-points) and 63 s (32 atoms, 96 k-points) on 16 vCPUs (AMD EPYC).", "r²SCAN single point, 3 runs (spin-polarised, light settings): from 70 s (16 atoms, 288 k-points) to 5.7 min (32 atoms, 144 k-points) on 16 vCPUs (AMD EPYC), summing to 8.8 min.", "r²SCAN single point with band energies (32 atoms, 256 k-points, bands at 162 k-points, spin-polarised): 3.6 min on 16 vCPUs (AMD EPYC).", "Together these used 5.3 vCPU-hours."]}}